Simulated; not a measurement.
{"formula": "Pd2TiSi", "space_group": "Cmcm", "property": "orbital make-up of the electronic states", "method": {"name": "r²SCAN, with Löwdin's projections of the states", "program": "our DFT code", "known_error": "In our tests on 61 crystals, our DFT code and VASP agreed within 0.05 eV on a centre and 1 point on a share nine times in ten, but another choice of orbitals often changes a share by 10 to 60% of itself, and typically moves a centre by 0.1 eV, or by 0.3 for an early metal's d and 0.7 for a metal's p."}, "notes": ["Our DFT code projects the states on free atoms' orbitals, made orthogonal by Löwdin's method, and our own script averages over energy, so counts and shares are approximate.", "A shell's centre is the mean energy of the middle 80% of its filled states, over all its element's atoms, and its marks are the means around their 10% and 90% points. Its count includes its share of the bonds, so a formally empty shell has one too.", "Energies are from the Fermi level, and states are counted down to −12 eV, or −17 for Ti 3d and Si 3p. A shell may have gaps between its marks, so its centre is a mean and needn't be a level. Weight in a distant band can pull a mark far out, and the centre too.", "Densities of states are of both spins, and are converged to about 5%, except beside narrow peaks and in dips. Those at the Fermi level are averaged over about 0.1 eV, so beside a steep edge they take in its tail.", "The rest of the states lies in shells that aren't named, such as most elements' outer s, or in no orbital, as between the atoms. Most metals' empty p shells aren't projected on, so their neighbours' counts and shares take in part of that weight."], "values": {"filled_shells": {"Pd 4d": {"electrons_per_atom": 9.2, "centre_eV": -4.11, "lower_mark_eV": -5.9, "upper_mark_eV": -2.1}, "Ti 3d": {"electrons_per_atom": 2.8, "centre_eV": -1.96, "lower_mark_eV": -5.3, "upper_mark_eV": -0.2}, "Si 3p": {"electrons_per_atom": 3.0, "centre_eV": -4.25, "lower_mark_eV": -6.5, "upper_mark_eV": -0.8}}, "states_at_the_fermi_level_per_eV_per_atom": 0.76, "mean_states_per_eV_per_atom_in_ranges_from_the_fermi_level": {"−1.5 to 0 eV": 0.49, "−0.3 to 0 eV": 0.55, "0 to 0.3 eV": 0.87, "0 to 1.5 eV": 0.95}, "shares_at_the_fermi_level_percent": {"Ti 3d": 54, "Pd 4d": 24, "Si 3p": 15, "the rest": 7}, "states_at_the_fermi_level_per_eV_per_atom_of_its_element": {"Pd 4d": 0.36, "Ti 3d": 1.65, "Si 3p": 0.46}}, "structure": {"cell": {"a": 3.666, "b": 9.369, "c": 6.919}, "sites": [["Pd", "8f", 0, 0.1379, 0.0516], ["Ti", "4c", 0, 0.445, 0.25], ["Si", "4c", 0, 0.731, 0.25]], "relaxed_in": "r²SCAN", "starting_structure": "a calculated one from the Alexandria database"}, "ground_state": {"method": "r²SCAN", "program": "our DFT code", "energy_above_hull_meV_per_atom": 94, "magnetic_order": "none"}, "notes_on_the_results": {"notes": ["Within 1.5 eV of the Fermi level the density of states, per eV and atom and averaged over about 0.1 eV, is highest (1.37) at +1.05 eV. Within 1.5 eV of the Fermi level it is lowest (0.37) at −0.60 eV."]}, "run_times": {"this_property": ["Our DFT code, r²SCAN single point with density of states (8 atoms, 500 k-points, 3,610-point k-mesh for the density of states): 21 s on 16 vCPUs (AMD EPYC)."]}}